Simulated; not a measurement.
{"material": "amorphous LuTaO₄ on Ge", "family": "amorphous insulators on silicon, germanium and other cubic channels", "design": {"channel": "Ge", "host": "Lu", "guest": "Ta", "share": 0.5, "nitrogen": 0}, "what": "one periodic stack of amorphous LuTaO₄ and Ge(001), with two interfaces", "formula": "Lu20Ta20Ge88O96", "method": "A stack is periodic, with two abrupt interfaces on Ge(001), and has no native oxide, interlayer, hydrogen or fixed charge. The insulator has just enough extra anions to take the electrons of the faces' cut bonds. The insulator was melted and quenched between the faces by the learned potential PET-MAD, with every mass set to 25 u, under restraints that keep the channel whole, its back bonds free of anions, the anions apart and the film unpolarised. Then r²SCAN relaxed it for up to about eight steps at one k-point, with the channel's inner planes held, and lined up the two sides by the potentials at their atoms. The insulator's edges are medians over 6 cells of the glass alone, which PET-MAD quenched and r²SCAN relaxed. They are from PBE0 with 1/ε∞ of exact exchange, in one snapshot of PET-MAD's zero-point and 300 K vibrations. The channel's edges are HSE06's at r²SCAN's lattice, with the valence edge raised as spin–orbit coupling raises r²SCAN's. The code is our DFT code, but for the channel's lattice and spin–orbit shift and the glass's ε∞, which are VASP's.", "check_against_measurements": {"summary": "This method failed its check, against internal photoemission from one group on 12 channels and photoemission from seven groups on silicon. Between channels, a change in the insulator's conduction edge over the channel's valence edge was 0.68 eV off (root mean square), where 0.5 was allowed and predicting no change gives 0.70. A change of insulator was 0.69 eV off for electrons, against 0.64, and 0.87 for holes, against 0.92. Without silica, both were about twice as far off as predicting no change. Against internal photoemission, the conduction edges of insulators other than silica lay 0.5 eV too low on silicon, on average, and 0.5 eV too high on germanium. Barriers for holes were 0.7 eV too high on average, and Al₂O₃'s and HfO₂'s on silicon 0.9 to 2.3 eV too high. Nine of the alloy channels weren't compared, SiGe among them. The channel's gap, which the barrier for electrons subtracts, is unchecked, as are the density, the permittivity and the bonds.", "properties": {}}, "caveats": ["The potential feels no long-range field, and it sets where the ions near the interface end up, and so the interface's dipole. Melting eight pairs again in r²SCAN moved their mean barriers by up to 0.7 eV, and the standard errors leave that out.", "A stack has a gap if r²SCAN gives it over 0.3 eV at its one k-point. The others are averaged in, and the mean is unsound if they are the majority.", "By our own rule, a cell is partly crystallised if its cations' strongest Bragg peak is over half a perfect crystal's. Glassy ones have 0.15 to 0.4 of it, and some lie between.", "The hybrid's gaps of these glasses can miss those of real films by about 2 eV either way. Silica's is 9.9 eV against a measured 8.9 (Afanas'ev and Stesmans, 2000)."], "this_stack": {"electron_barrier_ev": 2.213, "hole_barrier_ev": 3.138, "r2scan_gap_at_one_k_point_ev": 0.769}, "mean_of_all_stacks": {"electron_barrier_ev": 2.409, "hole_barrier_ev": 2.942, "percent_with_a_gap": 100.0}, "partly_crystallised": false, "strongest_bragg_peak_of_the_cations": 0.267, "mean_atom_of_the_channel_faces": {"bonds_to_insulator_anions": 2.062, "bonds_to_insulator_cations": 0.0, "bonds_along_the_face": 0.0, "share_with_under_four_bonds": 0.0}, "largest_force_left_ev_angstrom": 0.058, "quench_ps": 14.1, "structure_from_learned_potential": {"lattice_angstrom": [[11.361, 0.0, 0.0], [0.0, 11.361, 0.0], [0.0, 0.0, 31.272]], "sites_fractional": [["Ge", 0.9696, 0.9734, 0.4487], ["Ge", 0.2828, 0.2614, 0.4548], ["Ge", 0.981, 0.4754, 0.4473], ["Ge", 0.2712, 0.7859, 0.4621], ["Ge", 0.5029, 0.982, 0.4735], ["Ge", 0.7765, 0.2714, 0.4511], ["Ge", 0.477, 0.4796, 0.4541], ["Ge", 0.7566, 0.7568, 0.4506], ["Ge", 0.1328, 0.3662, 0.4094], ["Ge", 0.3893, 0.1084, 0.4129], ["Ge", 0.1286, 0.8729, 0.4095], ["Ge", 0.369, 0.6316, 0.4137], ["Ge", 0.6216, 0.3725, 0.4094], ["Ge", 0.8751, 0.1279, 0.4057], ["Ge", 0.6135, 0.8801, 0.4119], ["Ge", 0.8724, 0.621, 0.4058], ["Ge", 0.0053, 0.2497, 0.3626], ["Ge", 0.2507, 0.0043, 0.3647], ["Ge", 0.0021, 0.7483, 0.3636], ["Ge", 0.2488, 0.5035, 0.3654], ["Ge", 0.4976, 0.2443, 0.3648], ["Ge", 0.7445, 0.999, 0.3644], ["Ge", 0.4964, 0.7496, 0.3656], ["Ge", 0.7438, 0.4978, 0.3631], ["Ge", 0.125, 0.125, 0.3179], ["Ge", 0.375, 0.375, 0.3179], ["Ge", 0.125, 0.625, 0.3179], ["Ge", 0.375, 0.875, 0.3179], ["Ge", 0.625, 0.125, 0.3179], ["Ge", 0.875, 0.375, 0.3179], ["Ge", 0.625, 0.625, 0.3179], ["Ge", 0.875, 0.875, 0.3179], ["Ge", 0.0, 0.0, 0.2725], ["Ge", 0.25, 0.25, 0.2725], ["Ge", 0.0, 0.5, 0.2725], ["Ge", 0.25, 0.75, 0.2725], ["Ge", 0.5, 0.0, 0.2725], ["Ge", 0.75, 0.25, 0.2725], ["Ge", 0.5, 0.5, 0.2725], ["Ge", 0.75, 0.75, 0.2725], ["Ge", 0.125, 0.375, 0.2271], ["Ge", 0.375, 0.125, 0.2271], ["Ge", 0.125, 0.875, 0.2271], ["Ge", 0.375, 0.625, 0.2271], ["Ge", 0.625, 0.375, 0.2271], ["Ge", 0.875, 0.125, 0.2271], ["Ge", 0.625, 0.875, 0.2271], ["Ge", 0.875, 0.625, 0.2271], ["Ge", 0.0, 0.25, 0.1816], ["Ge", 0.25, 0.0, 0.1816], ["Ge", 0.0, 0.75, 0.1816], ["Ge", 0.25, 0.5, 0.1816], ["Ge", 0.5, 0.25, 0.1816], ["Ge", 0.75, 0.0, 0.1816], ["Ge", 0.5, 0.75, 0.1816], ["Ge", 0.75, 0.5, 0.1816], ["Ge", 0.125, 0.125, 0.1362], ["Ge", 0.375, 0.375, 0.1362], ["Ge", 0.125, 0.625, 0.1362], ["Ge", 0.375, 0.875, 0.1362], ["Ge", 0.625, 0.125, 0.1362], ["Ge", 0.875, 0.375, 0.1362], ["Ge", 0.625, 0.625, 0.1362], ["Ge", 0.875, 0.875, 0.1362], ["Ge", 0.9996, 0.0018, 0.0878], ["Ge", 0.2483, 0.2511, 0.0905], ["Ge", 0.0022, 0.5001, 0.0893], ["Ge", 0.2461, 0.7557, 0.0866], ["Ge", 0.4981, 0.0025, 0.088], ["Ge", 0.7551, 0.2435, 0.0891], ["Ge", 0.4915, 0.5088, 0.0921], ["Ge", 0.7477, 0.7566, 0.0929], ["Ge", 0.1172, 0.3637, 0.0427], ["Ge", 0.3761, 0.1362, 0.0437], ["Ge", 0.1299, 0.8902, 0.0388], ["Ge", 0.3739, 0.6301, 0.0409], ["Ge", 0.6205, 0.3777, 0.0543], ["Ge", 0.8756, 0.119, 0.0375], ["Ge", 0.6269, 0.873, 0.0441], ["Ge", 0.8816, 0.6428, 0.0497], ["Ge", 0.0202, 0.2247, 0.9884], ["Ge", 0.2511, 0.03, 0.9931], ["Ge", 0.9776, 0.7796, 0.9975], ["Ge", 0.2669, 0.472, 0.0016], ["Ge", 0.4985, 0.2784, 0.0024], ["Ge", 0.7562, 0.9748, 0.992], ["Ge", 0.5359, 0.7226, 0.9968], ["Ge", 0.743, 0.5135, 0.0168], ["Lu", 0.0233, 0.2733, 0.8646], ["Ta", 0.129, 0.3063, 0.6738], ["O", 0.2738, 0.2064, 0.7965], ["O", 0.991, 0.2308, 0.6606], ["O", 0.5196, 0.7082, 0.6939], ["O", 0.3688, 0.2565, 0.9087], ["Ta", 0.8215, 0.1836, 0.7961], ["Lu", 0.8034, 0.8745, 0.5417], ["O", 0.5041, 0.8308, 0.8592], ["Lu", 0.4282, 0.5488, 0.8304], ["Lu", 0.3599, 0.8996, 0.8183], ["O", 0.9811, 0.4467, 0.883], ["Ta", 0.3842, 0.658, 0.7402], ["Lu", 0.9005, 0.7293, 0.7528], ["O", 0.3718, 0.8924, 0.4872], ["O", 0.0353, 0.8554, 0.7813], ["O", 0.3931, 0.0243, 0.6793], ["O", 0.8542, 0.8782, 0.4703], ["O", 0.2712, 0.4131, 0.8545], ["Ta", 0.8698, 0.4474, 0.9255], ["O", 0.5128, 0.5407, 0.7502], ["O", 0.8677, 0.8272, 0.6964], ["Ta", 0.2547, 0.3661, 0.7883], ["Ta", 0.4776, 0.8671, 0.6792], ["Lu", 0.156, 0.6175, 0.653], ["O", 0.3872, 0.8605, 0.6221], ["O", 0.946, 0.5385, 0.5678], ["O", 0.4592, 0.7233, 0.5557], ["Lu", 0.4924, 0.9589, 0.912], ["O", 0.9612, 0.6835, 0.6327], ["Ta", 0.0478, 0.9872, 0.8411], ["Ta", 0.1587, 0.8625, 0.7377], ["O", 0.6646, 0.9372, 0.8082], ["O", 0.1555, 0.8164, 0.6282], ["O", 0.541, 0.1669, 0.7224], ["O", 0.0504, 0.5619, 0.4872], ["O", 0.1104, 0.1052, 0.8718], ["O", 0.4626, 0.5091, 0.9002], ["O", 0.0975, 0.9541, 0.6901], ["Lu", 0.7007, 0.1911, 0.9118], ["O", 0.3581, 0.0144, 0.8687], ["Ta", 0.6579, 0.3765, 0.6257], ["O", 0.7284, 0.3965, 0.9056], ["O", 0.5155, 0.0827, 0.5837], ["O", 0.3712, 0.3784, 0.4754], ["O", 0.2103, 0.2038, 0.5026], ["Lu", 0.6718, 0.5966, 0.7123], ["Lu", 0.9849, 0.4524, 0.7566], ["O", 0.0184, 0.733, 0.9457], ["O", 0.6096, 0.9421, 0.5168], ["O", 0.5448, 0.5488, 0.4979], ["O", 0.0825, 0.7281, 0.7061], ["Lu", 0.553, 0.3398, 0.7548], ["O", 0.1949, 0.7476, 0.51], ["O", 0.8413, 0.2104, 0.8573], ["O", 0.6379, 0.5965, 0.9837], ["Lu", 0.3985, 0.4207, 0.6733], ["O", 0.7241, 0.7074, 0.5034], ["O", 0.757, 0.0526, 0.567], ["O", 0.9592, 0.2778, 0.9387], ["O", 0.4973, 0.3111, 0.6308], ["O", 0.7416, 0.7713, 0.8735], ["O", 0.2448, 0.7478, 0.7765], ["O", 0.9705, 0.0925, 0.8024], ["O", 0.7347, 0.1856, 0.494], ["Ta", 0.1258, 0.0987, 0.5371], ["O", 0.6037, 0.609, 0.8419], ["O", 0.6444, 0.285, 0.5683], ["O", 0.3186, 0.5893, 0.688], ["O", 0.8243, 0.6131, 0.9228], ["Lu", 0.5419, 0.8955, 0.5814], ["O", 0.649, 0.2059, 0.7972], ["O", 0.8582, 0.3227, 0.7715], ["O", 0.2272, 0.4101, 0.6423], ["Lu", 0.6279, 0.6171, 0.91], ["O", 0.855, 0.8592, 0.97], ["O", 0.3557, 0.9689, 0.9603], ["O", 0.1378, 0.1279, 0.9716], ["O", 0.2605, 0.6415, 0.8521], ["O", 0.2137, 0.4795, 0.9477], ["Lu", 0.4214, 0.1764, 0.8477], ["O", 0.8499, 0.5609, 0.7311], ["Ta", 0.3326, 0.4109, 0.9104], ["Ta", 0.1357, 0.7034, 0.8247], ["Lu", 0.2734, 0.7905, 0.5717], ["Lu", 0.5461, 0.1309, 0.6505], ["O", 0.3005, 0.5343, 0.7742], ["Lu", 0.2351, 0.9927, 0.6424], ["Ta", 0.8975, 0.5187, 0.6266], ["O", 0.443, 0.3638, 0.81], ["O", 0.0173, 0.4732, 0.6656], ["Ta", 0.6147, 0.0441, 0.7647], ["O", 0.1412, 0.3631, 0.731], ["O", 0.601, 0.4233, 0.6877], ["O", 0.7774, 0.0762, 0.7508], ["O", 0.04, 0.6109, 0.787], ["O", 0.0942, 0.3634, 0.8083], ["O", 0.3235, 0.816, 0.7096], ["O", 0.6903, 0.0176, 0.9444], ["Ta", 0.6306, 0.7718, 0.8223], ["O", 0.7168, 0.7232, 0.772], ["O", 0.025, 0.0168, 0.5007], ["Ta", 0.9846, 0.8425, 0.6558], ["O", 0.0293, 0.1769, 0.5724], ["O", 0.1714, 0.8683, 0.8447], ["O", 0.3685, 0.3275, 0.731], ["O", 0.8538, 0.4371, 0.9874], ["O", 0.9675, 0.7779, 0.544], ["O", 0.2267, 0.1737, 0.6749], ["Ta", 0.6282, 0.142, 0.5407], ["Ta", 0.5989, 0.639, 0.5461], ["O", 0.1764, 0.6271, 0.5812], ["O", 0.8814, 0.3749, 0.4721], ["O", 0.4554, 0.0546, 0.7901], ["O", 0.5003, 0.1265, 0.4967], ["O", 0.2394, 0.987, 0.7643], ["O", 0.9295, 0.9615, 0.6204], ["O", 0.7092, 0.2205, 0.6468], ["O", 0.4711, 0.7429, 0.7865], ["O", 0.3941, 0.3878, 0.9806], ["O", 0.598, 0.9345, 0.6452], ["O", 0.8343, 0.3685, 0.6101], ["O", 0.7465, 0.5465, 0.6478], ["O", 0.9925, 0.7062, 0.8615], ["O", 0.5367, 0.7657, 0.9428], ["Lu", 0.3455, 0.1308, 0.7363], ["O", 0.2185, 0.9969, 0.5709], ["Ta", 0.0516, 0.6421, 0.5401], ["O", 0.6076, 0.5158, 0.5848], ["Ta", 0.8973, 0.7685, 0.9026], ["O", 0.5696, 0.1139, 0.8799], ["O", 0.6829, 0.7652, 0.5778], ["Lu", 0.8723, 0.1548, 0.6155], ["O", 0.9361, 0.9259, 0.879], ["O", 0.598, 0.2433, 0.9638], ["O", 0.5636, 0.9246, 0.7275]]}, "structure_after_r2scan": {"lattice_angstrom": [[11.361, 0.0, 0.0], [0.0, 11.361, 0.0], [0.0, 0.0, 31.272]], "sites_fractional": [["Ge", 0.9739, 0.9664, 0.4503], ["Ge", 0.2878, 0.2563, 0.4526], ["Ge", 0.9855, 0.4643, 0.4463], ["Ge", 0.2756, 0.7761, 0.4602], ["Ge", 0.5071, 0.9701, 0.4736], ["Ge", 0.7772, 0.2646, 0.4503], ["Ge", 0.4805, 0.4749, 0.4532], ["Ge", 0.7669, 0.7515, 0.4523], ["Ge", 0.1354, 0.3588, 0.4079], ["Ge", 0.3955, 0.1035, 0.4124], ["Ge", 0.1318, 0.8707, 0.4099], ["Ge", 0.374, 0.626, 0.4125], ["Ge", 0.6244, 0.3686, 0.4092], ["Ge", 0.8782, 0.1211, 0.4067], ["Ge", 0.6206, 0.8717, 0.4139], ["Ge", 0.8801, 0.6176, 0.4071], ["Ge", 0.0035, 0.246, 0.3618], ["Ge", 0.2521, 0.0056, 0.3643], ["Ge", 0.0035, 0.7479, 0.3633], ["Ge", 0.2484, 0.5013, 0.3645], ["Ge", 0.4973, 0.2436, 0.3639], ["Ge", 0.7445, 0.9962, 0.3645], ["Ge", 0.4989, 0.7493, 0.365], ["Ge", 0.7459, 0.4984, 0.3633], ["Ge", 0.125, 0.125, 0.3179], ["Ge", 0.375, 0.375, 0.3179], ["Ge", 0.125, 0.625, 0.3179], ["Ge", 0.375, 0.875, 0.3179], ["Ge", 0.625, 0.125, 0.3179], ["Ge", 0.875, 0.375, 0.3179], ["Ge", 0.625, 0.625, 0.3179], ["Ge", 0.875, 0.875, 0.3179], ["Ge", 0.0, 0.0, 0.2725], ["Ge", 0.25, 0.25, 0.2725], ["Ge", 0.0, 0.5, 0.2725], ["Ge", 0.25, 0.75, 0.2725], ["Ge", 0.5, 0.0, 0.2725], ["Ge", 0.75, 0.25, 0.2725], ["Ge", 0.5, 0.5, 0.2725], ["Ge", 0.75, 0.75, 0.2725], ["Ge", 0.125, 0.375, 0.2271], ["Ge", 0.375, 0.125, 0.2271], ["Ge", 0.125, 0.875, 0.2271], ["Ge", 0.375, 0.625, 0.2271], ["Ge", 0.625, 0.375, 0.2271], ["Ge", 0.875, 0.125, 0.2271], ["Ge", 0.625, 0.875, 0.2271], ["Ge", 0.875, 0.625, 0.2271], ["Ge", 0.0, 0.25, 0.1816], ["Ge", 0.25, 0.0, 0.1816], ["Ge", 0.0, 0.75, 0.1816], ["Ge", 0.25, 0.5, 0.1816], ["Ge", 0.5, 0.25, 0.1816], ["Ge", 0.75, 0.0, 0.1816], ["Ge", 0.5, 0.75, 0.1816], ["Ge", 0.75, 0.5, 0.1816], ["Ge", 0.125, 0.125, 0.1362], ["Ge", 0.375, 0.375, 0.1362], ["Ge", 0.125, 0.625, 0.1362], ["Ge", 0.375, 0.875, 0.1362], ["Ge", 0.625, 0.125, 0.1362], ["Ge", 0.875, 0.375, 0.1362], ["Ge", 0.625, 0.625, 0.1362], ["Ge", 0.875, 0.875, 0.1362], ["Ge", 0.9989, 0.002, 0.088], ["Ge", 0.2489, 0.2507, 0.0909], ["Ge", 0.002, 0.5001, 0.0898], ["Ge", 0.2469, 0.754, 0.0874], ["Ge", 0.498, 0.0016, 0.0887], ["Ge", 0.7549, 0.2432, 0.09], ["Ge", 0.4923, 0.5072, 0.0926], ["Ge", 0.7481, 0.7565, 0.0928], ["Ge", 0.1172, 0.3638, 0.0429], ["Ge", 0.3774, 0.1352, 0.0442], ["Ge", 0.1296, 0.8882, 0.0397], ["Ge", 0.3743, 0.6283, 0.041], ["Ge", 0.6205, 0.3757, 0.0544], ["Ge", 0.8741, 0.1199, 0.0373], ["Ge", 0.6248, 0.8718, 0.0438], ["Ge", 0.8813, 0.6415, 0.0494], ["Ge", 0.0225, 0.223, 0.9898], ["Ge", 0.2512, 0.0275, 0.9952], ["Ge", 0.9766, 0.7792, 0.9984], ["Ge", 0.267, 0.4705, 0.003], ["Ge", 0.4988, 0.2776, 0.0026], ["Ge", 0.7556, 0.9735, 0.993], ["Ge", 0.536, 0.7186, 0.9973], ["Ge", 0.7428, 0.5116, 0.0178], ["Lu", 0.027, 0.2754, 0.8647], ["Ta", 0.1298, 0.2884, 0.6732], ["O", 0.2684, 0.194, 0.7966], ["O", 0.9934, 0.2152, 0.6564], ["O", 0.5247, 0.6981, 0.6961], ["O", 0.3594, 0.2484, 0.9125], ["Ta", 0.8265, 0.1802, 0.7946], ["Lu", 0.8331, 0.8601, 0.5486], ["O", 0.5041, 0.8256, 0.8594], ["Lu", 0.4285, 0.5373, 0.8306], ["Lu", 0.3594, 0.8916, 0.8181], ["O", 0.9783, 0.4455, 0.8834], ["Ta", 0.3865, 0.6463, 0.7408], ["Lu", 0.8985, 0.7258, 0.7524], ["O", 0.3743, 0.8814, 0.4866], ["O", 0.0387, 0.8455, 0.7789], ["O", 0.4006, 0.0142, 0.679], ["O", 0.862, 0.8712, 0.4736], ["O", 0.2669, 0.3983, 0.8555], ["Ta", 0.8692, 0.4419, 0.9268], ["O", 0.5167, 0.5294, 0.7533], ["O", 0.8799, 0.8213, 0.6946], ["Ta", 0.2533, 0.354, 0.7881], ["Ta", 0.4844, 0.8573, 0.6805], ["Lu", 0.1672, 0.6031, 0.6512], ["O", 0.3994, 0.8485, 0.6224], ["O", 0.9854, 0.5094, 0.5744], ["O", 0.474, 0.7178, 0.556], ["Lu", 0.4893, 0.9501, 0.9132], ["O", 0.9686, 0.6654, 0.6335], ["Ta", 0.0472, 0.9821, 0.8418], ["Ta", 0.1616, 0.8491, 0.7358], ["O", 0.6675, 0.929, 0.8103], ["O", 0.1657, 0.8017, 0.6264], ["O", 0.5441, 0.157, 0.7233], ["O", 0.0656, 0.529, 0.4889], ["O", 0.1084, 0.1021, 0.8717], ["O", 0.4602, 0.499, 0.9004], ["O", 0.1026, 0.9407, 0.6868], ["Lu", 0.6968, 0.1868, 0.9111], ["O", 0.3528, 0.0025, 0.8701], ["Ta", 0.6602, 0.3686, 0.6258], ["O", 0.7257, 0.3944, 0.9071], ["O", 0.5254, 0.0706, 0.5854], ["O", 0.3722, 0.3755, 0.4738], ["O", 0.2174, 0.1944, 0.5001], ["Lu", 0.6711, 0.5827, 0.713], ["Lu", 0.9896, 0.4475, 0.7523], ["O", 0.0174, 0.7324, 0.9466], ["O", 0.6111, 0.9345, 0.5178], ["O", 0.5459, 0.5418, 0.4982], ["O", 0.0944, 0.7133, 0.7038], ["Lu", 0.5528, 0.3299, 0.7562], ["O", 0.2088, 0.7253, 0.5085], ["O", 0.8459, 0.2113, 0.8557], ["O", 0.6349, 0.5913, 0.9849], ["Lu", 0.3981, 0.4024, 0.6727], ["O", 0.7324, 0.693, 0.5032], ["O", 0.7647, 0.0405, 0.5666], ["O", 0.9647, 0.2786, 0.9398], ["O", 0.5019, 0.2987, 0.6299], ["O", 0.7406, 0.762, 0.8745], ["O", 0.2458, 0.7355, 0.7758], ["O", 0.9701, 0.0805, 0.8014], ["O", 0.737, 0.1792, 0.4939], ["Ta", 0.1369, 0.0908, 0.536], ["O", 0.6026, 0.6006, 0.8432], ["O", 0.6581, 0.2666, 0.5702], ["O", 0.3267, 0.5732, 0.6878], ["O", 0.8257, 0.608, 0.9251], ["Lu", 0.56, 0.8834, 0.5833], ["O", 0.6547, 0.2014, 0.7978], ["O", 0.8645, 0.3148, 0.7669], ["O", 0.2251, 0.3951, 0.6419], ["Lu", 0.629, 0.6051, 0.911], ["O", 0.8542, 0.8588, 0.9719], ["O", 0.3548, 0.9642, 0.9621], ["O", 0.1376, 0.1246, 0.9734], ["O", 0.2588, 0.6306, 0.8514], ["O", 0.2125, 0.4778, 0.9491], ["Lu", 0.4081, 0.1684, 0.8509], ["O", 0.8514, 0.5583, 0.7301], ["Ta", 0.3283, 0.4042, 0.912], ["Ta", 0.1348, 0.6952, 0.8241], ["Lu", 0.2878, 0.7806, 0.5695], ["Lu", 0.5577, 0.1198, 0.6516], ["O", 0.3013, 0.5219, 0.7736], ["Lu", 0.2461, 0.9783, 0.6409], ["Ta", 0.9073, 0.504, 0.6297], ["O", 0.4397, 0.3513, 0.8108], ["O", 0.0184, 0.457, 0.6714], ["Ta", 0.6162, 0.0363, 0.7675], ["O", 0.1437, 0.3417, 0.7307], ["O", 0.597, 0.4137, 0.6879], ["O", 0.7773, 0.067, 0.7517], ["O", 0.0379, 0.605, 0.7863], ["O", 0.0919, 0.3605, 0.8071], ["O", 0.3291, 0.8023, 0.7092], ["O", 0.6899, 0.0164, 0.9452], ["Ta", 0.6295, 0.7629, 0.8233], ["O", 0.7163, 0.7167, 0.7727], ["O", 0.0342, 0.0028, 0.5022], ["Ta", 0.9944, 0.8271, 0.6526], ["O", 0.0382, 0.1698, 0.5704], ["O", 0.1694, 0.8613, 0.8433], ["O", 0.3697, 0.3152, 0.7319], ["O", 0.8511, 0.4314, 0.9885], ["O", 0.981, 0.741, 0.542], ["O", 0.2313, 0.1591, 0.6746], ["Ta", 0.6325, 0.1263, 0.5398], ["Ta", 0.6103, 0.6292, 0.5451], ["O", 0.2041, 0.6135, 0.5812], ["O", 0.8795, 0.3708, 0.4709], ["O", 0.457, 0.0511, 0.793], ["O", 0.5032, 0.1155, 0.4969], ["O", 0.2467, 0.973, 0.7617], ["O", 0.9326, 0.9174, 0.6088], ["O", 0.7173, 0.2177, 0.6493], ["O", 0.4701, 0.7313, 0.7879], ["O", 0.3922, 0.3854, 0.9818], ["O", 0.6091, 0.9245, 0.6483], ["O", 0.8384, 0.3615, 0.6072], ["O", 0.7516, 0.527, 0.6492], ["O", 0.9921, 0.7001, 0.8619], ["O", 0.5348, 0.7579, 0.9429], ["Lu", 0.3499, 0.1188, 0.7364], ["O", 0.2283, 0.9886, 0.5705], ["Ta", 0.0758, 0.6138, 0.5401], ["O", 0.6181, 0.5033, 0.5837], ["Ta", 0.8975, 0.7626, 0.9028], ["O", 0.5621, 0.1096, 0.881], ["O", 0.6988, 0.7526, 0.5785], ["Lu", 0.8689, 0.1713, 0.6072], ["O", 0.9352, 0.9206, 0.8799], ["O", 0.5935, 0.2426, 0.9624], ["O", 0.5602, 0.9169, 0.7308]]}, "definitions": "The barrier for holes is the channel's valence edge less the insulator's, and that for electrons is the insulator's conduction edge less the channel's. By our own rule, the glass's valence edge passes over one filled level for every 20 anions, which in oxides usually puts it 0.2 to 0.7 eV under the highest, and with nitrogen can put it further. Its conduction edge passes over up to as many empty levels that are spread over fewer than ten atoms.", "run_times": ["r²SCAN and HSE06 on the channel's crystal in our DFT code (8 atoms): 44 s on 16 vCPUs (Intel Xeon).", "melt, quench and vibrations of the glass with PET-MAD, 6 runs (96 atoms): 1,146 to 2,656 s each on 4 vCPUs (AMD EPYC, Intel Xeon).", "r²SCAN relaxation of the glass in our DFT code, 6 runs (96 atoms): 163 to 670 s each on 16 vCPUs (AMD EPYC, Intel Xeon).", "levels of the glass in our DFT code, once with HSE06 and twice with dielectric-dependent PBE0, 6 runs (96 atoms): 315 to 1,113 s each on 16 vCPUs (AMD EPYC, Intel Xeon).", "melt and quench of the insulator on the channel with PET-MAD, 10 runs (224 atoms): 514 to 1,207 s each on 16 vCPUs (AMD EPYC, Intel Xeon).", "r²SCAN relaxation of the stack in our DFT code, 10 runs (224 atoms): 328 to 553 s each on 16 vCPUs (AMD EPYC, Intel Xeon)."]}